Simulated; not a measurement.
{"formula": "Ta3Rh2Ir", "space_group": "P4/mmm", "property": "plasma frequency and Fermi velocity", "method": {"name": "r²SCAN", "program": "The DFT code and BoltzTraP2 26.3.1", "known_error": "In our tests on 28 metals, its plasma frequencies missed the measured ones by 13% in the median and were mostly too high, most of all in the magnets Fe and FeSn, at 1.7 and 2.6 times the measured."}, "notes": ["BoltzTraP2 interpolated the bands from 540 irreducible k-points. The sums over the Fermi surface are at 300 K, without spin–orbit coupling. The plasma frequency is Drude's, unscreened. All electrons are taken to have one mean free path λ, which isn't calculated. Correlations that make electrons heavier are left out."], "structure": {"cell": {"a": 2.861, "c": 11.492}, "sites": [["Ta", "1a", 0, 0, 0], ["Ta", "2g", 0, 0, 0.3328], ["Rh", "2h", 0.5, 0.5, 0.1654], ["Ir", "1d", 0.5, 0.5, 0.5]], "relaxed_in": "r²SCAN", "starting_structure": "a calculated one from the Alexandria database"}, "values": {"plasma_frequency_eV": 7.2, "rms_fermi_velocity_1e5_m_per_s": 6.62, "resistivity_times_mean_free_path_1e-16_ohm_m2": 6.58, "lowest_plasma_frequency_eV": 6.95, "highest_plasma_frequency_eV": 7.31, "resistivity_times_mean_free_path_along_best_axis_1e-16_ohm_m2": 6.22, "resistivity_times_mean_free_path_along_worst_axis_1e-16_ohm_m2": 7.44}, "ground_state": {"method": "r²SCAN", "program": "dft", "energy_above_hull_meV_per_atom": 53, "magnetic_order": "none"}, "notes_on_the_results": {"notes": ["The plasma frequency is 7.31 eV in the ab plane and 6.95 along c, with a root mean square of 7.20. On their own k-mesh, these sums have 0.71 states per eV and atom at the Fermi level.", "The resistivity times λ is 6.22 × 10⁻¹⁶ Ω m² in the ab plane and 7.44 along c, with a harmonic mean of 6.58."]}, "run_times": {"this_property": ["r²SCAN single point with band energies, 4 runs (6 atoms, 484 k-points): from 13 s (bands at 90 k-points) to 22 s (bands at 320 k-points) on 4 vCPUs (AMD EPYC), summing to 74 s.", "r²SCAN single point with band energies (6 atoms, 484 k-points, bands at 540 k-points): 9 s on 16 vCPUs (AMD EPYC).", "BoltzTraP2, band interpolation and Boltzmann transport, 3 runs (6 atoms, 9 bands): from 14 s (90 irreducible k-points) to 23 s (540 irreducible k-points) on 4 vCPUs (AMD EPYC), summing to 51 s.", "Together these used 11 vCPU-minutes."]}}